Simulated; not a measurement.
{"series": "The ions of NbCl4X, in the gas", "what_changes": "the ligand X", "about": "These values are gathered from the members' own records, and the series may have further members that aren't given here. A pair of members is compared in the methods that have both. The methods disagree on it if two put it in opposite orders, each by more than any stated margin, and it's otherwise too close to tell if one is within that margin. Signs are counted likewise. A percentage is null where the mean size is within the margin. Agreement between methods doesn't show that they're right.", "quantities": [{"quantity": "the vertical ionisation energy, in eV", "methods_and_checks": ["Single points in PySCF, in a triple-zeta basis with diffuse functions (quadruple zeta for CCSD(T)), on ωB97X-D3(BJ) structures, with a shared spin–orbit shift and, unless the value is vertical, zero-point energy. A member may never have been made. The check that follows covers only the members that are marked as within it. On 24 measured vertical ionisation energies of transition metals' compounds (d⁰ and d¹⁰ halides and oxides, metallocenes and two carbonyls), ωB97M-V is off by a mean of 0.22 eV (2.3%), which passes the limit of 5% that was set beforehand, as do its trends."], "members": [{"member": "NbEtCl4 (X = Et)", "ωB97M-V": 10.16, "PBE0-D3(BJ)": 9.88, "r²SCAN-D4": 9.66, "B2GP-PLYP-D3(BJ)": 9.98, "CCSD(T)": 10.11}, {"member": "Nb(iPr)Cl4 (X = iPr, isopropyl)", "ωB97M-V": 9.85, "PBE0-D3(BJ)": 9.59, "r²SCAN-D4": 9.38, "B2GP-PLYP-D3(BJ)": 9.69}, {"member": "Nb(tBu)Cl4 (X = tBu, tert-butyl)", "ωB97M-V": 9.75, "PBE0-D3(BJ)": 9.5, "r²SCAN-D4": 9.28, "B2GP-PLYP-D3(BJ)": 9.61}, {"member": "Nb(CF3)Cl4 (X = CF3, trifluoromethyl)", "ωB97M-V": 10.94, "PBE0-D3(BJ)": 10.66, "r²SCAN-D4": 10.38, "B2GP-PLYP-D3(BJ)": 10.77}, {"member": "Nb(vinyl)Cl4 (X = vinyl, vinyl)", "ωB97M-V": 10.18, "PBE0-D3(BJ)": 9.99, "r²SCAN-D4": 9.83, "B2GP-PLYP-D3(BJ)": 10.19, "CCSD(T)": 10.35}, {"member": "NbPhCl4 (X = Ph)", "ωB97M-V": 9.21, "PBE0-D3(BJ)": 9.1, "r²SCAN-D4": 8.99, "B2GP-PLYP-D3(BJ)": 9.23}, {"member": "Nb(SiH3)Cl4 (X = SiH3, silyl)", "ωB97M-V": 9.5, "PBE0-D3(BJ)": 9.27, "r²SCAN-D4": 9.12, "B2GP-PLYP-D3(BJ)": 9.33, "CCSD(T)": 9.46}, {"member": "Nb(SiMe3)Cl4 (X = SiMe3, trimethylsilyl)", "ωB97M-V": 8.85, "PBE0-D3(BJ)": 8.61, "r²SCAN-D4": 8.43, "B2GP-PLYP-D3(BJ)": 8.72}, {"member": "NbFCl4 (X = F)", "ωB97M-V": 11.48, "PBE0-D3(BJ)": 11.18, "r²SCAN-D4": 10.95, "B2GP-PLYP-D3(BJ)": 11.39, "CCSD(T)": 11.46}, {"member": "NbCl5 (X = Cl)", "ωB97M-V": 11.31, "PBE0-D3(BJ)": 10.88, "r²SCAN-D4": 10.58, "B2GP-PLYP-D3(BJ)": 11.2, "CCSD(T)": 11.23}, {"member": "NbCl4(NCO) (X = NCO, isocyanato)", "ωB97M-V": 11.01, "PBE0-D3(BJ)": 10.71, "r²SCAN-D4": 10.39, "B2GP-PLYP-D3(BJ)": 11.07, "CCSD(T)": 11.01}, {"member": "NbCl4(NHMe) (X = NHMe, methylamido)", "ωB97M-V": 10.06, "PBE0-D3(BJ)": 9.81, "r²SCAN-D4": 9.64, "B2GP-PLYP-D3(BJ)": 10.03, "CCSD(T)": 10.14}, {"member": "NbCl4(NHtBu) (X = NHtBu, tert-butylamido)", "ωB97M-V": 9.93, "PBE0-D3(BJ)": 9.6, "r²SCAN-D4": 9.38, "B2GP-PLYP-D3(BJ)": 9.88}, {"member": "NbCl4(NEtMe) (X = NEtMe, ethylmethylamido)", "ωB97M-V": 9.7, "PBE0-D3(BJ)": 9.42, "r²SCAN-D4": 9.22, "B2GP-PLYP-D3(BJ)": 9.69}, {"member": "NbCl4(OiPr) (X = OiPr, isopropoxo)", "ωB97M-V": 10.56, "PBE0-D3(BJ)": 10.25, "r²SCAN-D4": 9.98, "B2GP-PLYP-D3(BJ)": 10.41}, {"member": "NbCl4(OtBu) (X = OtBu, tert-butoxo)", "ωB97M-V": 10.48, "PBE0-D3(BJ)": 9.98, "r²SCAN-D4": 9.68, "B2GP-PLYP-D3(BJ)": 10.35}, {"member": "NbCl4(OSiMe3) (X = OSiMe3, trimethylsiloxo)", "ωB97M-V": 10.56, "PBE0-D3(BJ)": 10.04, "r²SCAN-D4": 9.66, "B2GP-PLYP-D3(BJ)": 10.44}, {"member": "NbCl4(SMe) (X = SMe, methanethiolato)", "ωB97M-V": 9.71, "PBE0-D3(BJ)": 9.57, "r²SCAN-D4": 9.49, "B2GP-PLYP-D3(BJ)": 9.68, "CCSD(T)": 9.79}], "agreement": {"margin": 0.05, "all methods": {"on_each_member's_sign": {"agree": 18, "disagree": 0}, "on_each_pair's_order": {"agree": 135, "disagree": 5, "too_close_to_tell": 13}}, "PBE0-D3(BJ) against ωB97M-V": {"on_each_member's_sign": {"agree": 18, "disagree": 0}, "on_each_pair's_order": {"agree": 142, "disagree": 0, "too_close_to_tell": 11}, "mean_difference": -0.289, "mean_absolute_difference_as_percent_of_the_mean_size": 2.8, "mean_absolute_difference_in_changes_between_members_as_percent_of_their_mean_size": 14.1}, "r²SCAN-D4 against ωB97M-V": {"on_each_member's_sign": {"agree": 18, "disagree": 0}, "on_each_pair's_order": {"agree": 136, "disagree": 4, "too_close_to_tell": 13}, "mean_difference": -0.511, "mean_absolute_difference_as_percent_of_the_mean_size": 5.0, "mean_absolute_difference_in_changes_between_members_as_percent_of_their_mean_size": 24.3}, "B2GP-PLYP-D3(BJ) against ωB97M-V": {"on_each_member's_sign": {"agree": 18, "disagree": 0}, "on_each_pair's_order": {"agree": 145, "disagree": 0, "too_close_to_tell": 8}, "mean_difference": -0.0878, "mean_absolute_difference_as_percent_of_the_mean_size": 1.0, "mean_absolute_difference_in_changes_between_members_as_percent_of_their_mean_size": 10.5}, "CCSD(T) against ωB97M-V": {"on_each_member's_sign": {"agree": 8, "disagree": 0}, "on_each_pair's_order": {"agree": 26, "disagree": 0, "too_close_to_tell": 2}, "mean_difference": 0.0175, "mean_absolute_difference_as_percent_of_the_mean_size": 0.6, "mean_absolute_difference_in_changes_between_members_as_percent_of_their_mean_size": 11.2}}}, {"quantity": "the adiabatic ionisation energy, in eV", "methods_and_checks": ["Single points in PySCF, in a triple-zeta basis with diffuse functions (quadruple zeta for CCSD(T)), on ωB97X-D3(BJ) structures, with a shared spin–orbit shift and, unless the value is vertical, zero-point energy. A member may never have been made. Each ion has the lowest form that any start reached. Other isomers weren't searched for, and may lie lower. The check that follows covers only the members that are marked as within it. On 23 measured adiabatic ionisation energies of transition metals' compounds (small oxides, carbonyls, Cp compounds and three monofluorides), ωB97M-V is off by a mean of 0.22 eV (2.9%), which passes the limit of 5% that was set beforehand, as do its trends."], "members": [{"member": "NbEtCl4 (X = Et)", "ωB97M-V": 8.73, "PBE0-D3(BJ)": 8.57, "r²SCAN-D4": 8.43, "B2GP-PLYP-D3(BJ)": 8.61, "CCSD(T)": 8.76}, {"member": "Nb(iPr)Cl4 (X = iPr, isopropyl)", "ωB97M-V": 8.44, "PBE0-D3(BJ)": 8.27, "r²SCAN-D4": 8.13, "B2GP-PLYP-D3(BJ)": 8.35}, {"member": "Nb(tBu)Cl4 (X = tBu, tert-butyl)", "note": "Nb(tBu)Cl4⁺ has 1 stretched or broken Nb–C bond (4.56 Å). Without the long bond, its pieces are NbCl4 (Hirshfeld charge +0.13) and C4H9 (Hirshfeld charge +0.87). So this value isn't comparable with an intact ion's.", "ωB97M-V": 7.35, "PBE0-D3(BJ)": 7.47, "r²SCAN-D4": 7.47, "B2GP-PLYP-D3(BJ)": 7.72}, {"member": "Nb(CF3)Cl4 (X = CF3, trifluoromethyl)", "ωB97M-V": 9.13, "PBE0-D3(BJ)": 8.91, "r²SCAN-D4": 8.86, "B2GP-PLYP-D3(BJ)": 9.01}, {"member": "Nb(vinyl)Cl4 (X = vinyl, vinyl)", "note": "Nb(vinyl)Cl4⁺ has 1 new Nb–C contact at a bonding distance (2.41 Å) and 1 new C–Cl contact at a bonding distance (1.73 Å). So this value isn't comparable with an intact ion's.", "ωB97M-V": 8.37, "PBE0-D3(BJ)": 8.3, "r²SCAN-D4": 8.42, "B2GP-PLYP-D3(BJ)": 8.56, "CCSD(T)": 8.56}, {"member": "NbPhCl4 (X = Ph)", "ωB97M-V": 8.68, "PBE0-D3(BJ)": 8.54, "r²SCAN-D4": 8.45, "B2GP-PLYP-D3(BJ)": 8.73}, {"member": "Nb(SiH3)Cl4 (X = SiH3, silyl)", "note": "Nb(SiH3)Cl4⁺ has 1 new Si–Cl contact at a bonding distance (2.21 Å). So this value isn't comparable with an intact ion's.", "ωB97M-V": 7.38, "PBE0-D3(BJ)": 7.52, "r²SCAN-D4": 7.62, "B2GP-PLYP-D3(BJ)": 7.6, "CCSD(T)": 7.57}, {"member": "Nb(SiMe3)Cl4 (X = SiMe3, trimethylsilyl)", "note": "Nb(SiMe3)Cl4⁺ has 1 stretched or broken Nb–Si bond (3.86 Å) and 1 new Si–Cl contact at a bonding distance (2.29 Å). So this value isn't comparable with an intact ion's.", "ωB97M-V": 6.61, "PBE0-D3(BJ)": 6.69, "r²SCAN-D4": 6.76, "B2GP-PLYP-D3(BJ)": 6.85}, {"member": "NbFCl4 (X = F)", "ωB97M-V": 10.41, "PBE0-D3(BJ)": 10.25, "r²SCAN-D4": 10.23, "B2GP-PLYP-D3(BJ)": 10.39, "CCSD(T)": 10.46}, {"member": "NbCl5 (X = Cl)", "ωB97M-V": 10.2, "PBE0-D3(BJ)": 10.04, "r²SCAN-D4": 10.01, "B2GP-PLYP-D3(BJ)": 10.15, "CCSD(T)": 10.22}, {"member": "NbCl4(NCO) (X = NCO, isocyanato)", "ωB97M-V": 10.04, "PBE0-D3(BJ)": 9.91, "r²SCAN-D4": 9.9, "B2GP-PLYP-D3(BJ)": 10.03, "CCSD(T)": 10.09}, {"member": "NbCl4(NHMe) (X = NHMe, methylamido)", "note": "In ωB97M-V the form found of NbCl4(NHMe)⁺ lies 0.37 eV above NbCl4 and NHMe⁺ (rearranged), so it's at best metastable, and a loose complex of those would be lower.", "ωB97M-V": 8.82, "PBE0-D3(BJ)": 8.67, "r²SCAN-D4": 8.57, "B2GP-PLYP-D3(BJ)": 8.79, "CCSD(T)": 8.91}, {"member": "NbCl4(NHtBu) (X = NHtBu, tert-butylamido)", "note": "In ωB97M-V the form found of NbCl4(NHtBu)⁺ lies 1.17 eV above NbCl4 and NHtBu⁺ (rearranged), so it's at best metastable, and a loose complex of those would be lower.", "ωB97M-V": 8.64, "PBE0-D3(BJ)": 8.45, "r²SCAN-D4": 8.34, "B2GP-PLYP-D3(BJ)": 8.61}, {"member": "NbCl4(NEtMe) (X = NEtMe, ethylmethylamido)", "note": "In ωB97M-V the form found of NbCl4(NEtMe)⁺ lies 0.86 eV above NbCl4 and NEtMe⁺ (rearranged), so it's at best metastable, and a loose complex of those would be lower.", "ωB97M-V": 8.42, "PBE0-D3(BJ)": 8.23, "r²SCAN-D4": 8.12, "B2GP-PLYP-D3(BJ)": 8.43}, {"member": "NbCl4(OiPr) (X = OiPr, isopropoxo)", "note": "In ωB97M-V the form found of NbCl4(OiPr)⁺ lies 0.70 eV above NbCl4 and OiPr⁺ (rearranged), so it's at best metastable, and a loose complex of those would be lower.", "ωB97M-V": 9.52, "PBE0-D3(BJ)": 9.37, "r²SCAN-D4": 9.34, "B2GP-PLYP-D3(BJ)": 9.48}, {"member": "NbCl4(OtBu) (X = OtBu, tert-butoxo)", "note": "In ωB97M-V the form found of NbCl4(OtBu)⁺ lies 0.27 eV above NbCl4 and OtBu⁺ (rearranged), so it's at best metastable, and a loose complex of those would be lower.", "ωB97M-V": 9.45, "PBE0-D3(BJ)": 9.27, "r²SCAN-D4": 9.22, "B2GP-PLYP-D3(BJ)": 9.36}, {"member": "NbCl4(OSiMe3) (X = OSiMe3, trimethylsiloxo)", "ωB97M-V": 9.47, "PBE0-D3(BJ)": 9.29, "r²SCAN-D4": 9.26, "B2GP-PLYP-D3(BJ)": 9.41}, {"member": "NbCl4(SMe) (X = SMe, methanethiolato)", "ωB97M-V": 8.79, "PBE0-D3(BJ)": 8.71, "r²SCAN-D4": 8.7, "B2GP-PLYP-D3(BJ)": 8.79, "CCSD(T)": 8.88}], "agreement": {"margin": 0.05, "all methods": {"on_each_member's_sign": {"agree": 18, "disagree": 0}, "on_each_pair's_order": {"agree": 140, "disagree": 3, "too_close_to_tell": 10}}, "PBE0-D3(BJ) against ωB97M-V": {"on_each_member's_sign": {"agree": 18, "disagree": 0}, "on_each_pair's_order": {"agree": 144, "disagree": 0, "too_close_to_tell": 9}, "mean_difference": -0.111, "mean_absolute_difference_as_percent_of_the_mean_size": 1.7, "mean_absolute_difference_in_changes_between_members_as_percent_of_their_mean_size": 9.7}, "r²SCAN-D4 against ωB97M-V": {"on_each_member's_sign": {"agree": 18, "disagree": 0}, "on_each_pair's_order": {"agree": 141, "disagree": 2, "too_close_to_tell": 10}, "mean_difference": -0.146, "mean_absolute_difference_as_percent_of_the_mean_size": 2.4, "mean_absolute_difference_in_changes_between_members_as_percent_of_their_mean_size": 16.2}, "B2GP-PLYP-D3(BJ) against ωB97M-V": {"on_each_member's_sign": {"agree": 18, "disagree": 0}, "on_each_pair's_order": {"agree": 141, "disagree": 1, "too_close_to_tell": 11}, "mean_difference": 0.0233, "mean_absolute_difference_as_percent_of_the_mean_size": 1.1, "mean_absolute_difference_in_changes_between_members_as_percent_of_their_mean_size": 12.9}, "CCSD(T) against ωB97M-V": {"on_each_member's_sign": {"agree": 8, "disagree": 0}, "on_each_pair's_order": {"agree": 27, "disagree": 0, "too_close_to_tell": 1}, "mean_difference": 0.0888, "mean_absolute_difference_as_percent_of_the_mean_size": 1.0, "mean_absolute_difference_in_changes_between_members_as_percent_of_their_mean_size": 6.3}}}, {"quantity": "the adiabatic electron affinity, in eV", "methods_and_checks": ["Single points in PySCF, in a triple-zeta basis with diffuse functions (quadruple zeta for CCSD(T)), on ωB97X-D3(BJ) structures, with a shared spin–orbit shift and, unless the value is vertical, zero-point energy. A member may never have been made. Each ion has the lowest form that any start reached. Other isomers weren't searched for, and may lie lower. The check that follows covers only the members that are marked as within it. On 36 measured adiabatic electron affinities of transition metals' compounds (mostly oxides and carbonyls, with only two halides), ωB97M-V is off by a mean of 0.20 eV (9.8%), which passes the limit of 12% that was set beforehand, as do its trends."], "members": [{"member": "NbEtCl4 (X = Et)", "ωB97M-V": 2.9, "PBE0-D3(BJ)": 2.66, "r²SCAN-D4": 2.51, "B2GP-PLYP-D3(BJ)": 2.6, "CCSD(T)": 2.73}, {"member": "Nb(iPr)Cl4 (X = iPr, isopropyl)", "ωB97M-V": 2.9, "PBE0-D3(BJ)": 2.66, "r²SCAN-D4": 2.5, "B2GP-PLYP-D3(BJ)": 2.59}, {"member": "Nb(tBu)Cl4 (X = tBu, tert-butyl)", "ωB97M-V": 2.96, "PBE0-D3(BJ)": 2.73, "r²SCAN-D4": 2.57, "B2GP-PLYP-D3(BJ)": 2.65}, {"member": "Nb(CF3)Cl4 (X = CF3, trifluoromethyl)", "ωB97M-V": 3.48, "PBE0-D3(BJ)": 3.21, "r²SCAN-D4": 3.01, "B2GP-PLYP-D3(BJ)": 3.16}, {"member": "Nb(vinyl)Cl4 (X = vinyl, vinyl)", "ωB97M-V": 3.01, "PBE0-D3(BJ)": 2.79, "r²SCAN-D4": 2.64, "B2GP-PLYP-D3(BJ)": 2.71, "CCSD(T)": 2.86}, {"member": "NbPhCl4 (X = Ph)", "ωB97M-V": 3.05, "PBE0-D3(BJ)": 2.81, "r²SCAN-D4": 2.66, "B2GP-PLYP-D3(BJ)": 2.73}, {"member": "Nb(SiH3)Cl4 (X = SiH3, silyl)", "ωB97M-V": 2.95, "PBE0-D3(BJ)": 2.77, "r²SCAN-D4": 2.66, "B2GP-PLYP-D3(BJ)": 2.69, "CCSD(T)": 2.82}, {"member": "Nb(SiMe3)Cl4 (X = SiMe3, trimethylsilyl)", "ωB97M-V": 2.77, "PBE0-D3(BJ)": 2.58, "r²SCAN-D4": 2.47, "B2GP-PLYP-D3(BJ)": 2.53}, {"member": "NbFCl4 (X = F)", "ωB97M-V": 3.39, "PBE0-D3(BJ)": 3.15, "r²SCAN-D4": 2.93, "B2GP-PLYP-D3(BJ)": 3.08, "CCSD(T)": 3.22}, {"member": "NbCl5 (X = Cl)", "ωB97M-V": 3.42, "PBE0-D3(BJ)": 3.15, "r²SCAN-D4": 2.95, "B2GP-PLYP-D3(BJ)": 3.07, "CCSD(T)": 3.22}, {"member": "NbCl4(NCO) (X = NCO, isocyanato)", "ωB97M-V": 3.41, "PBE0-D3(BJ)": 3.13, "r²SCAN-D4": 2.91, "B2GP-PLYP-D3(BJ)": 3.04, "CCSD(T)": 3.2}, {"member": "NbCl4(NHMe) (X = NHMe, methylamido)", "ωB97M-V": 2.99, "PBE0-D3(BJ)": 2.78, "r²SCAN-D4": 2.6, "B2GP-PLYP-D3(BJ)": 2.68, "CCSD(T)": 2.82}, {"member": "NbCl4(NHtBu) (X = NHtBu, tert-butylamido)", "ωB97M-V": 2.98, "PBE0-D3(BJ)": 2.75, "r²SCAN-D4": 2.58, "B2GP-PLYP-D3(BJ)": 2.67}, {"member": "NbCl4(NEtMe) (X = NEtMe, ethylmethylamido)", "ωB97M-V": 2.78, "PBE0-D3(BJ)": 2.54, "r²SCAN-D4": 2.38, "B2GP-PLYP-D3(BJ)": 2.45}, {"member": "NbCl4(OiPr) (X = OiPr, isopropoxo)", "ωB97M-V": 2.96, "PBE0-D3(BJ)": 2.69, "r²SCAN-D4": 2.48, "B2GP-PLYP-D3(BJ)": 2.58}, {"member": "NbCl4(OtBu) (X = OtBu, tert-butoxo)", "ωB97M-V": 2.91, "PBE0-D3(BJ)": 2.66, "r²SCAN-D4": 2.46, "B2GP-PLYP-D3(BJ)": 2.56}, {"member": "NbCl4(OSiMe3) (X = OSiMe3, trimethylsiloxo)", "ωB97M-V": 3.01, "PBE0-D3(BJ)": 2.75, "r²SCAN-D4": 2.57, "B2GP-PLYP-D3(BJ)": 2.69}, {"member": "NbCl4(SMe) (X = SMe, methanethiolato)", "ωB97M-V": 3.25, "PBE0-D3(BJ)": 3.01, "r²SCAN-D4": 2.85, "B2GP-PLYP-D3(BJ)": 2.9, "CCSD(T)": 3.06}], "agreement": {"margin": 0.05, "all methods": {"on_each_member's_sign": {"agree": 18, "disagree": 0}, "on_each_pair's_order": {"agree": 109, "disagree": 1, "too_close_to_tell": 43}}, "PBE0-D3(BJ) against ωB97M-V": {"on_each_member's_sign": {"agree": 18, "disagree": 0}, "on_each_pair's_order": {"agree": 114, "disagree": 0, "too_close_to_tell": 39}, "mean_difference": -0.239, "mean_absolute_difference_as_percent_of_the_mean_size": 7.8, "mean_absolute_difference_in_changes_between_members_as_percent_of_their_mean_size": 12.3}, "r²SCAN-D4 against ωB97M-V": {"on_each_member's_sign": {"agree": 18, "disagree": 0}, "on_each_pair's_order": {"agree": 111, "disagree": 1, "too_close_to_tell": 41}, "mean_difference": -0.411, "mean_absolute_difference_as_percent_of_the_mean_size": 13.4, "mean_absolute_difference_in_changes_between_members_as_percent_of_their_mean_size": 25.8}, "B2GP-PLYP-D3(BJ) against ωB97M-V": {"on_each_member's_sign": {"agree": 18, "disagree": 0}, "on_each_pair's_order": {"agree": 111, "disagree": 0, "too_close_to_tell": 42}, "mean_difference": -0.319, "mean_absolute_difference_as_percent_of_the_mean_size": 10.4, "mean_absolute_difference_in_changes_between_members_as_percent_of_their_mean_size": 15.4}, "CCSD(T) against ωB97M-V": {"on_each_member's_sign": {"agree": 8, "disagree": 0}, "on_each_pair's_order": {"agree": 21, "disagree": 0, "too_close_to_tell": 7}, "mean_difference": -0.174, "mean_absolute_difference_as_percent_of_the_mean_size": 5.5, "mean_absolute_difference_in_changes_between_members_as_percent_of_their_mean_size": 11.8}}}, {"quantity": "the peak of the total cross section for ionisation by electrons, in Å²", "methods_and_checks": ["The binary-encounter-Bethe (BEB) model, on PySCF's Hartree–Fock orbitals with its threshold moved to DFT's ionisation energy, or on G₀W₀'s levels from ωB97X-D3(BJ). Both have core potentials beyond Ne. On 1 measured peak cross section of a transition metal's compound, BEB on Hartree–Fock's levels is off by 0.30 Å² (2.0%), but that is too few to judge."], "members": [{"member": "NbEtCl4 (X = Et)", "BEB on Hartree–Fock's levels": 20.9, "BEB on G₀W₀'s levels": 24.4}, {"member": "Nb(iPr)Cl4 (X = iPr, isopropyl)", "BEB on Hartree–Fock's levels": 23.4, "BEB on G₀W₀'s levels": 27.3}, {"member": "Nb(tBu)Cl4 (X = tBu, tert-butyl)", "BEB on Hartree–Fock's levels": 25.9, "BEB on G₀W₀'s levels": 30.2}, {"member": "Nb(CF3)Cl4 (X = CF3, trifluoromethyl)", "BEB on Hartree–Fock's levels": 18.6, "BEB on G₀W₀'s levels": 22.0}, {"member": "Nb(vinyl)Cl4 (X = vinyl, vinyl)", "BEB on Hartree–Fock's levels": 20.1, "BEB on G₀W₀'s levels": 23.5}, {"member": "NbPhCl4 (X = Ph)", "BEB on Hartree–Fock's levels": 27.4, "BEB on G₀W₀'s levels": 32.2}, {"member": "Nb(SiH3)Cl4 (X = SiH3, silyl)", "BEB on Hartree–Fock's levels": 19.8, "BEB on G₀W₀'s levels": 22.9}, {"member": "Nb(SiMe3)Cl4 (X = SiMe3, trimethylsilyl)", "BEB on Hartree–Fock's levels": 27.4, "BEB on G₀W₀'s levels": 31.9}, {"member": "NbFCl4 (X = F)", "BEB on Hartree–Fock's levels": 15.8, "BEB on G₀W₀'s levels": 18.3}, {"member": "NbCl5 (X = Cl)", "BEB on Hartree–Fock's levels": 18.3, "BEB on G₀W₀'s levels": 21.2}, {"member": "NbCl4(NCO) (X = NCO, isocyanato)", "BEB on Hartree–Fock's levels": 19.0, "BEB on G₀W₀'s levels": 22.2}, {"member": "NbCl4(NHMe) (X = NHMe, methylamido)", "BEB on Hartree–Fock's levels": 20.4, "BEB on G₀W₀'s levels": 23.8}, {"member": "NbCl4(NHtBu) (X = NHtBu, tert-butylamido)", "BEB on Hartree–Fock's levels": 27.6, "BEB on G₀W₀'s levels": 32.2}, {"member": "NbCl4(NEtMe) (X = NEtMe, ethylmethylamido)", "BEB on Hartree–Fock's levels": 25.3, "BEB on G₀W₀'s levels": 29.5}, {"member": "NbCl4(OiPr) (X = OiPr, isopropoxo)", "BEB on Hartree–Fock's levels": 24.1, "BEB on G₀W₀'s levels": 28.2}, {"member": "NbCl4(OtBu) (X = OtBu, tert-butoxo)", "BEB on Hartree–Fock's levels": 26.5, "BEB on G₀W₀'s levels": 31.0}, {"member": "NbCl4(OSiMe3) (X = OSiMe3, trimethylsiloxo)", "BEB on Hartree–Fock's levels": 27.6, "BEB on G₀W₀'s levels": 32.3}, {"member": "NbCl4(SMe) (X = SMe, methanethiolato)", "BEB on Hartree–Fock's levels": 21.7, "BEB on G₀W₀'s levels": 25.4}], "agreement": {"BEB on G₀W₀'s levels against BEB on Hartree–Fock's levels": {"on_each_member's_sign": {"agree": 18, "disagree": 0}, "on_each_pair's_order": {"agree": 150, "disagree": 0, "too_close_to_tell": 3}, "mean_difference": 3.82, "mean_absolute_difference_as_percent_of_the_mean_size": 16.8, "mean_absolute_difference_in_changes_between_members_as_percent_of_their_mean_size": 17.9}}}, {"quantity": "the mean static electronic polarisability, in Å³", "methods_and_checks": ["ωB97M-V without its VV10 term, in PySCF, with all electrons in x2c-TZVPPall and diffuse functions. The polarisability is the electronic part alone, from the dipole in small static fields. The check that follows covers only the members that are marked as within it. On 16 measured polarisabilities (of hydrides, halides, three metallocenes and OsO4), ωB97M-V is off by a mean of 0.31 Å³ (3.6%), which passes the limit of 6% that was set beforehand, as do its trends."], "members": [{"member": "NbEtCl4 (X = Et)", "ωB97M-V": 19.3}, {"member": "Nb(iPr)Cl4 (X = iPr, isopropyl)", "ωB97M-V": 21.3}, {"member": "Nb(tBu)Cl4 (X = tBu, tert-butyl)", "ωB97M-V": 23.1}, {"member": "Nb(CF3)Cl4 (X = CF3, trifluoromethyl)", "ωB97M-V": 17.8}, {"member": "Nb(vinyl)Cl4 (X = vinyl, vinyl)", "ωB97M-V": 19.5}, {"member": "NbPhCl4 (X = Ph)", "ωB97M-V": 26.6}, {"member": "Nb(SiH3)Cl4 (X = SiH3, silyl)", "ωB97M-V": 20.0}, {"member": "Nb(SiMe3)Cl4 (X = SiMe3, trimethylsilyl)", "ωB97M-V": 25.3}, {"member": "NbFCl4 (X = F)", "ωB97M-V": 15.3}, {"member": "NbCl5 (X = Cl)", "ωB97M-V": 17.8}, {"member": "NbCl4(NCO) (X = NCO, isocyanato)", "ωB97M-V": 19.7}, {"member": "NbCl4(NHMe) (X = NHMe, methylamido)", "ωB97M-V": 19.0}, {"member": "NbCl4(NHtBu) (X = NHtBu, tert-butylamido)", "ωB97M-V": 24.3}, {"member": "NbCl4(NEtMe) (X = NEtMe, ethylmethylamido)", "ωB97M-V": 22.6}, {"member": "NbCl4(OiPr) (X = OiPr, isopropoxo)", "ωB97M-V": 22.1}, {"member": "NbCl4(OtBu) (X = OtBu, tert-butoxo)", "ωB97M-V": 23.6}, {"member": "NbCl4(OSiMe3) (X = OSiMe3, trimethylsiloxo)", "ωB97M-V": 25.1}, {"member": "NbCl4(SMe) (X = SMe, methanethiolato)", "ωB97M-V": 21.1}]}]}